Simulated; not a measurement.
{"formula": "AgNi2GaF8", "space_group": "Cmmm", "property": "effective masses", "method": {"name": "r²SCAN+U without spin–orbit coupling or phonons, as the bare bands' conductivity masses, averaged over each edge's carriers at 300 K", "program": "The DFT code and BoltzTraP2 26.3.1"}, "notes": ["A carrier's mass is the harmonic mean over directions.", "The distance to the next band is the least at one k-point, among the states within 0.1 eV of the edge.", "The moments are held in their order, which a real crystal may have lost at 300 K. Another order, even of nearly the same energy, can halve or double a heavy mass.", "Values are capped at 50 mₑ. A heavier mass is only rough, and the interpolation's noise can make it far too light.", "These masses can depend strongly on the U, and with the same U two codes differed by a quarter in one of our tests. Real carriers in such a crystal may hop as small polarons, which are left out.", "Coordinates of k are in the reciprocal axes of the conventional cell.", "The remaining notes are on the crystal's structure and ground state.", "In our tests on five chlorides and bromides, the gap in r²SCAN with a U was up to 1.5 eV too narrow. We have tested no fluoride, whose gap may be several eV too narrow.", "r²SCAN+U can choose the wrong magnetic order, or give one to a crystal that really has none."], "caution": "Some of these results are doubtful; see the notes after them.", "values": {"electron_mass_mₑ": 0.5, "electron_masses_by_direction_mₑ": {"along a": 0.48, "along b": 0.49, "along c": 0.52}, "electron_density_of_states_mass_mₑ": 0.49, "effective_density_of_conduction_states_at_300_K_per_cm3": 8.6e+18, "conduction_bottom_at": "Γ", "distance_to_the_next_conduction_band_of_its_spin_eV": 0.49, "hole_mass_mₑ": 3.6, "hole_masses_by_direction_mₑ": {"along b": 1.4, "along c": 8.0, "along a": "over 50"}, "hole_density_of_states_mass_mₑ": 8.9, "effective_density_of_valence_states_at_300_K_per_cm3": 6.6e+20, "valence_top_at": "zone-boundary point k = (0.5, 0.5, 0.5)", "distance_to_the_next_valence_band_of_its_spin_eV": 0.5}, "structure": {"cell": {"a": 6.656, "b": 6.807, "c": 6.489}, "sites": [["Ag", "2a", 0, 0, 0], ["Ni", "4l", 0, 0.5, 0.2528], ["Ga", "2d", 0, 0, 0.5], ["F", "4i", 0, 0.3286, 0], ["F", "4j", 0, 0.2915, 0.5], ["F", "8o", 0.2032, 0, 0.2999]], "relaxed_in": "r²SCAN+U (U = 2.4 eV on Ni)", "starting_structure": "a calculated one from the Alexandria database"}, "ground_state": {"method": "r²SCAN+U", "program": "dft", "energy_above_hull_meV_per_atom": 85, "magnetic_order": "antiferromagnetic"}, "notes_on_the_results": {"notes": ["Holes, whose edge lies at the zone-boundary point k = (0.5, 0.5, 0.5): 1.45 mₑ along b, 7.97 along c and 57 along a, with a harmonic mean of 3.61. Their density-of-states mass, with all bands and valleys, is 8.86 mₑ. At the edge's own wavevector, the next band of its spin lies 0.81 eV lower. Among the states within 0.1 eV of the edge, that vertical distance falls to about 0.50 eV.", "The gap of these bands, 1.83 eV, is well under HSE06's, 3.33, but HSE06 can overstate the gaps of such compounds, so either may be the nearer."], "on_the_method": {"known_error": "We have no test on magnets or on bands as narrow as its holes', whose masses depend strongly on the functional and the U, and whose real carriers often hop as small polarons."}}, "run_times": {"this_property": ["r²SCAN+U single point with band energies, 5 runs (12 atoms, 256 k-points, spin-polarised): from 16 s (bands at 80 k-points) to 39 s (bands at 320 k-points) on 16 vCPUs (AMD EPYC), summing to 2.2 min.", "BoltzTraP2, band interpolation and Boltzmann transport (12 atoms, 4 bands, 370 irreducible k-points): 8 s on 4 vCPUs (AMD EPYC).", "Together these used 36 vCPU-minutes."]}}